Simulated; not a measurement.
{"material": "amorphous SiO₂/largely crystalline HfO₂ with an oxide layer of Rb", "family": "dipole layers between amorphous silica and largely crystalline hafnia", "design": {"dopant": "Rb", "codopant": null, "share": 50}, "added_cations_1e14_per_cm2": {"Rb": 7.26}, "method": "Learned potentials made this structure. NEP89 quenched the two films, and PET-MAD relaxed them, and then, with every mass set to 25 u, melted the middle of the stack at 5000 K, held it at 3200 K for 4.5 ps, cooled it to 1400 K in 9 ps and then to 100 K, and relaxed it. r²SCAN at 500 eV (PAW, Γ point, dipole correction) then relaxed it for up to 12 steps, towards 0.12 eV/Å. Atoms tagged 0 stayed where the potentials put them, and those tagged 2 moved as one body. The undoped stacks' and crystalline oxides' values were calculated beforehand in the DFT code, with the same PAW files. A threshold shift is the vacuum step of a blank, which is the same stack with a layer of HfO₂, less this stack's.", "check_against_measurements": "This method missed its check: for six elements, differences between mean shifts were 0.32 V off, where 0.25 was allowed and predicting no change gives 0.44. That supports a large change's direction, and not its size. The other quantities are unchecked. No measured shift was compared for Rb.", "limits": "There is no silicon channel, gate metal or fixed charge, and the layer was put at the interface by hand. The potentials have no explicit long-range electrostatics. PET-MAD's energies favour large dipoles more than r²SCAN's do, so it probably exaggerates differences between layers. The slab's free faces can set its gap. The melt's height is fixed by an assumed volume for each oxide, which the added thickness mostly repeats.", "note": "This is one small glass. Its step scatters from glass to glass by 0.6 to 1.2 V, depending on the layer, so only the mean of many is a prediction. A state's shares are as the DFT code divides it among the atoms, and another division would give other shares.", "zero_of_the_shifts": "The blank only adds HfO₂ to HfO₂, which should shift nothing, yet its vacuum step lies 0.26 ± 0.05 V from that of the stack with no layer, for an unknown cause. So the zero of these shifts is unsure by about that much, and those from the blank were mostly more negative than the measured ones.", "threshold_shift_of_all_cells_V": {"mean": -2.166, "standard_error": 0.126, "cells": 112, "mean_from_the_stack_with_no_layer": -1.906}, "r2SCAN": {"vacuum_step_hafnia_less_silica_eV": 0.884, "slab_gap_eV": 2.868, "highest_filled_state_shares": {"Si": 0.0, "O": 0.95, "Hf": 0.05, "Rb": 0.0}, "lowest_empty_state_shares": {"Si": 0.27, "O": 0.64, "Hf": 0.0, "Rb": 0.09}, "threshold_shift_V": -2.668, "largest_force_left_eV_per_angstrom": 0.81, "dopants": {"Rb": {"effective_coordination_number": 3.88, "oxygen_bond_angstrom": 2.827, "share_of_its_oxygens_on_Si": 0.54, "share_of_its_oxygens_on_Hf": 0.46}}, "Si_O_Si_bridges": 45, "oxygens_on_one_Si": 5, "O_O_bonds": 0}, "structure_from_the_learned_potentials": {"cell_angstrom": [10.5, 10.5, 30.0], "elements": "Si Si Si O O Si O Si O O O O O Si O Si O Si O O O Si O O Si O O O O O Si Si Si O Si Si O Si O O O O Si O Si O O O O O Si Si O O O Si Si O O O Si O O Si O O O O O O O O O O Hf O Hf Hf Hf O O Hf O O O O O O Hf Hf O Hf Hf O O Hf Hf O O Hf Hf Hf O O O Hf O Hf O Hf Hf O O O O O Hf O O Hf O O O O O O O O O O Hf O O O O O Hf O O Hf O O O Hf Rb O O Rb O Rb Rb Rb O Rb Rb Rb", "tags": "011111111000010101011101111100100011001111100111110000000001000010010111211122221121122112212122121221212111221211121122111121211211222121222221111111111111", "positions_angstrom": [[6.223, 4.49, 6.795], [6.075, 4.332, 9.856], [8.414, 2.596, 10.739], [3.817, 2.72, 12.512], [9.148, 8.031, 13.467], [1.946, 5.83, 10.405], [1.115, 4.857, 9.471], [7.688, 7.909, 12.907], [6.953, 6.568, 13.449], [4.187, 0.811, 6.145], [7.568, 8.087, 6.246], [6.368, 3.982, 8.323], [7.666, 4.291, 6.047], [6.266, 5.136, 13.875], [9.73, 7.758, 7.727], [3.472, 1.193, 12.051], [4.166, 2.169, 8.339], [7.842, 2.455, 13.601], [9.373, 4.705, 7.982], [8.759, 2.098, 12.234], [4.593, 10.365, 12.581], [4.005, 8.668, 12.131], [4.89, 8.663, 6.6], [3.67, 8.016, 13.484], [6.281, 0.034, 12.588], [6.458, 5.836, 10.245], [7.663, 7.834, 11.229], [8.647, 2.281, 14.908], [3.679, 10.112, 8.438], [10.27, 10.38, 7.455], [7.471, 0.152, 9.549], [9.988, 9.17, 8.469], [6.169, 7.696, 7.055], [6.127, 0.39, 8.62], [6.391, 7.439, 10.268], [4.01, 4.209, 11.898], [9.416, 6.224, 5.698], [9.2, 7.764, 6.193], [9.648, 3.568, 10.366], [2.577, 5.006, 11.659], [5.126, 8.088, 11.077], [0.979, 7.081, 10.951], [1.916, 8.17, 10.079], [8.571, 9.499, 9.146], [10.389, 3.931, 8.994], [6.895, 0.016, 11.079], [8.433, 1.454, 9.603], [6.996, 3.323, 10.718], [2.837, 6.905, 9.507], [6.782, 9.221, 13.351], [9.216, 4.729, 6.351], [3.746, 9.859, 6.818], [6.428, 7.874, 8.679], [5.076, 3.48, 6.19], [2.205, 9.547, 6.278], [0.645, 10.102, 6.122], [0.906, 2.618, 6.452], [0.977, 9.071, 9.089], [0.717, 1.18, 5.65], [4.565, 4.11, 10.373], [3.995, 2.358, 6.719], [5.842, 6.102, 6.757], [2.51, 2.918, 6.326], [4.596, 0.791, 9.101], [4.159, 1.085, 10.584], [0.59, 2.769, 8.072], [10.373, 3.712, 5.776], [2.767, 9.065, 11.104], [10.183, 8.895, 5.427], [6.021, 5.012, 15.411], [6.55, 1.403, 13.375], [4.932, 5.027, 12.903], [9.787, 4.638, 22.751], [7.745, 0.517, 20.984], [9.748, 6.829, 20.295], [9.636, 1.205, 19.289], [1.038, 0.503, 23.044], [6.287, 8.411, 24.141], [2.783, 3.164, 24.143], [6.287, 9.885, 22.752], [4.671, 3.266, 20.337], [9.836, 2.734, 20.503], [6.286, 1.912, 22.558], [1.297, 0.742, 20.821], [4.529, 8.463, 20.594], [4.535, 1.868, 24.516], [1.036, 1.873, 24.516], [4.558, 0.672, 20.944], [6.353, 2.049, 20.491], [9.786, 3.166, 24.144], [2.788, 9.888, 22.758], [7.945, 10.069, 19.214], [6.283, 3.163, 24.143], [10.434, 6.583, 18.388], [1.036, 7.121, 24.517], [9.79, 8.416, 24.145], [1.124, 4.983, 18.696], [2.787, 1.915, 22.558], [7.934, 6.011, 20.958], [4.536, 0.501, 23.043], [4.534, 5.749, 23.037], [4.554, 10.004, 19.278], [6.29, 7.161, 22.554], [4.562, 5.979, 20.987], [8.032, 1.868, 24.515], [2.16, 2.321, 17.273], [5.992, 6.038, 18.734], [2.908, 2.047, 20.46], [8.037, 7.118, 24.51], [1.036, 5.754, 23.041], [6.349, 7.292, 20.328], [1.032, 4.315, 24.57], [3.26, 3.96, 18.006], [2.04, 0.813, 12.502], [9.872, 4.572, 19.691], [4.535, 4.309, 24.564], [0.659, 10.184, 19.044], [2.836, 6.309, 18.928], [9.792, 1.917, 22.56], [2.787, 8.413, 24.143], [2.711, 9.192, 18.93], [7.895, 3.168, 20.342], [2.902, 2.012, 15.583], [8.179, 8.331, 20.223], [8.035, 4.31, 24.566], [9.496, 9.433, 18.166], [9.789, 9.888, 22.757], [6.31, 0.961, 18.786], [1.127, 6.031, 20.914], [6.286, 4.635, 22.751], [2.546, 7.644, 20.422], [6.212, 8.911, 18.703], [4.538, 7.116, 24.51], [2.785, 7.165, 22.556], [9.797, 7.167, 22.557], [3.406, 1.258, 18.69], [8.035, 5.75, 23.039], [0.67, 8.479, 20.326], [2.783, 4.637, 22.755], [8.036, 0.499, 23.043], [4.538, 9.558, 24.568], [8.035, 9.56, 24.569], [1.039, 9.563, 24.573], [4.419, 5.0, 19.273], [8.406, 3.832, 17.359], [7.317, 3.979, 13.324], [1.426, 3.247, 19.929], [5.49, 2.32, 16.171], [1.152, 0.595, 17.371], [0.913, 2.948, 14.111], [4.571, 7.091, 16.336], [8.849, 7.551, 16.395], [0.737, 3.801, 17.127], [2.128, 9.895, 15.13], [9.614, 5.567, 12.379], [10.262, 10.056, 12.032]]}, "structure_after_r2SCAN": {"cell_angstrom": [10.5, 10.5, 30.0], "elements": "Si Si Si O O Si O Si O O O O O Si O Si O Si O O O Si O O Si O O O O O Si Si Si O Si Si O Si O O O O Si O Si O O O O O Si Si O O O Si Si O O O Si O O Si O O O O O O O O O O Hf O Hf Hf Hf O O Hf O O O O O O Hf Hf O Hf Hf O O Hf Hf O O Hf Hf Hf O O O Hf O Hf O Hf Hf O O O O O Hf O O Hf O O O O O O O O O O Hf O O O O O Hf O O Hf O O O Hf Rb O O Rb O Rb Rb Rb O Rb Rb Rb", "tags": "011111111000010101011101111100100011001111100111110000000001000010010111211122221121122112212122121221212111221211121122111121211211222121222221111111111111", "positions_angstrom": [[6.223, 4.49, 6.795], [6.031, 4.304, 9.856], [8.407, 2.609, 10.717], [3.875, 2.671, 12.556], [9.243, 7.925, 13.322], [1.95, 5.798, 10.405], [1.145, 4.827, 9.438], [7.777, 7.75, 12.83], [7.164, 6.332, 13.325], [4.187, 0.811, 6.145], [7.568, 8.087, 6.246], [6.368, 3.982, 8.323], [7.666, 4.291, 6.047], [6.292, 5.047, 13.877], [9.73, 7.758, 7.727], [3.553, 1.129, 12.096], [4.166, 2.169, 8.339], [7.926, 2.277, 13.601], [9.373, 4.705, 7.982], [8.76, 2.035, 12.166], [4.644, 10.283, 12.574], [3.956, 8.641, 12.103], [4.89, 8.663, 6.6], [3.557, 7.885, 13.38], [6.337, -0.127, 12.598], [6.25, 5.836, 10.177], [7.653, 7.738, 11.156], [8.876, 1.983, 14.792], [3.679, 10.112, 8.438], [10.27, 10.38, 7.455], [7.474, 0.151, 9.556], [9.988, 9.17, 8.469], [6.169, 7.696, 7.055], [6.127, 0.39, 8.62], [6.343, 7.425, 10.258], [4.032, 4.145, 11.885], [9.416, 6.224, 5.698], [9.2, 7.764, 6.193], [9.649, 3.587, 10.366], [2.61, 4.962, 11.633], [5.089, 8.13, 11.015], [0.959, 7.029, 10.957], [1.877, 8.141, 10.093], [8.571, 9.499, 9.146], [10.389, 3.931, 8.994], [6.924, -0.028, 11.074], [8.387, 1.493, 9.549], [7.015, 3.383, 10.739], [2.809, 6.892, 9.499], [6.801, 9.011, 13.271], [9.216, 4.729, 6.351], [3.746, 9.859, 6.818], [6.428, 7.874, 8.679], [5.076, 3.48, 6.19], [2.205, 9.547, 6.278], [0.645, 10.102, 6.122], [0.906, 2.618, 6.452], [0.977, 9.071, 9.089], [0.717, 1.18, 5.65], [4.538, 3.966, 10.352], [3.995, 2.358, 6.719], [5.842, 6.102, 6.757], [2.51, 2.918, 6.326], [4.596, 0.791, 9.101], [4.18, 1.064, 10.594], [0.59, 2.769, 8.072], [10.373, 3.712, 5.776], [2.728, 9.08, 11.063], [10.183, 8.895, 5.427], [5.911, 5.067, 15.389], [6.647, 1.207, 13.418], [5.002, 4.965, 12.83], [9.665, 3.887, 23.351], [7.636, -0.238, 21.585], [9.629, 6.488, 20.999], [9.416, 0.332, 19.832], [0.916, -0.248, 23.644], [6.165, 7.66, 24.741], [2.661, 2.414, 24.743], [6.165, 9.134, 23.352], [4.627, 2.527, 20.938], [9.702, 1.764, 21.09], [6.164, 1.162, 23.158], [1.075, 0.252, 21.3], [4.38, 7.752, 21.181], [4.413, 1.117, 25.116], [0.914, 1.122, 25.116], [4.506, -0.093, 21.518], [6.299, 1.309, 21.091], [9.664, 2.416, 24.743], [2.666, 9.137, 23.357], [7.862, 9.335, 19.798], [6.161, 2.412, 24.743], [10.039, 5.872, 19.128], [0.915, 6.37, 25.117], [9.668, 7.664, 24.745], [0.843, 4.354, 19.292], [2.665, 1.164, 23.158], [7.928, 5.329, 21.512], [4.414, -0.25, 23.643], [4.412, 4.998, 23.636], [4.484, 9.237, 19.837], [6.168, 6.41, 23.154], [4.406, 5.292, 21.57], [7.91, 1.117, 25.114], [2.499, 1.833, 17.897], [5.855, 5.272, 19.415], [2.923, 1.308, 21.072], [7.915, 6.367, 25.11], [0.914, 5.003, 23.64], [6.212, 6.515, 20.979], [0.91, 3.564, 25.17], [4.088, 3.171, 18.123], [2.146, 0.736, 12.59], [9.838, 3.166, 19.773], [4.413, 3.558, 25.164], [0.634, 9.524, 19.529], [2.72, 5.51, 19.426], [9.67, 1.166, 23.159], [2.665, 7.662, 24.743], [2.619, 8.451, 19.441], [7.85, 2.361, 21.256], [3.049, 1.338, 16.137], [8.005, 7.726, 20.955], [7.913, 3.56, 25.165], [9.48, 8.645, 18.756], [9.667, 9.137, 23.356], [6.341, 0.229, 19.332], [0.909, 5.261, 21.405], [6.164, 3.884, 23.351], [2.504, 6.851, 20.986], [6.136, 8.115, 19.314], [4.416, 6.365, 25.11], [2.663, 6.414, 23.156], [9.675, 6.416, 23.157], [3.441, 0.518, 19.275], [7.913, 4.999, 23.638], [0.696, 7.878, 20.992], [2.661, 3.886, 23.354], [7.914, -0.252, 23.643], [4.417, 8.807, 25.168], [7.913, 8.809, 25.169], [0.917, 8.812, 25.173], [4.294, 4.196, 19.828], [9.234, 1.68, 17.491], [7.3, 3.776, 13.502], [1.993, 2.754, 20.137], [5.662, 2.099, 16.413], [1.07, 0.293, 18.02], [1.285, 2.582, 14.644], [3.434, 5.291, 16.622], [7.64, 6.27, 17.587], [1.26, 3.442, 17.488], [2.104, 9.393, 15.628], [10.001, 5.416, 13.018], [10.374, 10.087, 12.254]]}, "run_times": ["melt and quench of 2 cells with the learned potential PET-MAD, 64 runs (156 atoms): 2,021 to 5,232 s each on 4 vCPUs (AMD EPYC, Intel Xeon).", "r²SCAN relaxation, 121 runs (156 atoms): 140 to 1,164 s each on 16 vCPUs (AMD EPYC, Intel Xeon).", "HSE06 single point, 4 runs (156 atoms): 389 to 1,005 s each on 16 vCPUs (AMD EPYC, Intel Xeon)."]}